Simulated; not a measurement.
{"formula": "HfNbCu", "space_group": "P4/nmm", "property": "orbital make-up of the electronic states", "method": {"name": "r²SCAN, with Löwdin's projections of the states", "program": "our DFT code", "known_error": "In our tests on 61 crystals, our DFT code and VASP agreed within 0.05 eV on a centre and 1 point on a share nine times in ten, but another choice of orbitals often changes a share by 10 to 60% of itself, and typically moves a centre by 0.1 eV, or by 0.3 for an early metal's d and 0.7 for a metal's p."}, "notes": ["Our DFT code projects the states on free atoms' orbitals, made orthogonal by Löwdin's method, and our own script averages over energy, so counts and shares are approximate.", "A shell's centre is the mean energy of the middle 80% of its filled states, over all its element's atoms, and its marks are the means around their 10% and 90% points. Its count includes its share of the bonds, so a formally empty shell has one too.", "Energies are from the Fermi level, and states are counted down to −12 eV, or −17 for Hf 5d and Nb 4d. A shell may have gaps between its marks, so its centre is a mean and needn't be a level. Weight in a distant band can pull a mark far out, and the centre too.", "Densities of states are of both spins, and are converged to about 5%, except beside narrow peaks and in dips. Those at the Fermi level are averaged over about 0.1 eV, so beside a steep edge they take in its tail.", "The rest of the states lies in shells that aren't named, such as most elements' outer s, or in no orbital, as between the atoms. Most metals' empty p shells aren't projected on, so their neighbours' counts and shares take in part of that weight.", "These states are calculated without spin–orbit coupling, which would split Hf 5d."], "values": {"filled_shells": {"Hf 5d": {"electrons_per_atom": 3.1, "centre_eV": -2.04, "lower_mark_eV": -4.4, "upper_mark_eV": -0.4}, "Nb 4d": {"electrons_per_atom": 4.4, "centre_eV": -1.64, "lower_mark_eV": -3.3, "upper_mark_eV": -0.4}, "Cu 3d": {"electrons_per_atom": 9.7, "centre_eV": -3.43, "lower_mark_eV": -4.3, "upper_mark_eV": -2.5}}, "states_at_the_fermi_level_per_eV_per_atom": 0.77, "mean_states_per_eV_per_atom_in_ranges_from_the_fermi_level": {"−1.5 to 0 eV": 0.92, "−0.3 to 0 eV": 0.85, "0 to 0.3 eV": 0.73, "0 to 1.5 eV": 0.49}, "shares_at_the_fermi_level_percent": {"Nb 4d": 42, "Hf 5d": 36, "Cu 3d": 3, "the rest": 19}, "states_at_the_fermi_level_per_eV_per_atom_of_its_element": {"Hf 5d": 0.83, "Nb 4d": 0.98, "Cu 3d": 0.069}}, "structure": {"origin_choice": 2, "cell": {"a": 3.325, "c": 9.297}, "sites": [["Hf", "2c", 0.25, 0.25, 0.2266], ["Nb", "2c", 0.25, 0.25, 0.5813], ["Cu", "2c", 0.25, 0.25, 0.9327]], "relaxed_in": "r²SCAN", "starting_structure": "a calculated one from the Alexandria database"}, "ground_state": {"method": "r²SCAN", "program": "our DFT code", "energy_above_hull_meV_per_atom": 21, "magnetic_order": "none"}, "notes_on_the_results": {"notes": ["Within 1.5 eV of the Fermi level the density of states, per eV and atom and averaged over about 0.1 eV, is highest (1.61) at −1.10 eV. It stays above half of that from −1.28 to −0.58 eV. Within 1.5 eV of the Fermi level it is lowest (0.17) at +1.15 eV."]}, "run_times": {"this_property": ["Our DFT code, r²SCAN single point with density of states (6 atoms, 484 k-points, 2,800-point k-mesh for the density of states): 38 s on 4 vCPUs (AMD EPYC)."]}}